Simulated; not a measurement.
{"material": "amorphous SiO₂/largely crystalline HfO₂ with an oxide layer of 75% Ce and 25% Ta", "family": "dipole layers between amorphous silica and largely crystalline hafnia", "design": {"dopant": "Ce", "codopant": "Ta", "share": 25}, "added_cations_1e14_per_cm2": {"Ce": 5.44, "Ta": 1.81}, "method": "Learned potentials made this structure. NEP89 quenched the two films, and PET-MAD relaxed them, and then, with every mass set to 25 u, melted the middle of the stack at 5000 K, held it at 3200 K for 4.5 ps, cooled it to 1400 K in 9 ps and then to 100 K, and relaxed it. r²SCAN at 500 eV (PAW, Γ point, dipole correction) then relaxed it for up to 12 steps, towards 0.12 eV/Å. Atoms tagged 0 stayed where the potentials put them, and those tagged 2 moved as one body. The undoped stacks' and crystalline oxides' values were calculated beforehand in the DFT code, with the same PAW files. A threshold shift is the vacuum step of a blank, which is the same stack with a layer of HfO₂, less this stack's.", "check_against_measurements": "This method missed its check: for six elements, differences between mean shifts were 0.32 V off, where 0.25 was allowed and predicting no change gives 0.44. That supports a large change's direction, and not its size. The other quantities are unchecked. No measured shift was compared for Ce.", "limits": "There is no silicon channel, gate metal or fixed charge, and the layer was put at the interface by hand. The potentials have no explicit long-range electrostatics. PET-MAD's energies favour large dipoles more than r²SCAN's do, so it probably exaggerates differences between layers. The slab's free faces can set its gap. The melt's height is fixed by an assumed volume for each oxide, which the added thickness mostly repeats.", "note": "This is one small glass. Its step scatters from glass to glass by 0.6 to 1.2 V, depending on the layer, so only the mean of many is a prediction. A state's shares are as the DFT code divides it among the atoms, and another division would give other shares.", "zero_of_the_shifts": "The blank only adds HfO₂ to HfO₂, which should shift nothing, yet its vacuum step lies 0.26 ± 0.05 V from that of the stack with no layer, for an unknown cause. So the zero of these shifts is unsure by about that much, and those from the blank were mostly more negative than the measured ones.", "threshold_shift_of_all_cells_V": {"mean": -0.373, "standard_error": 0.055, "cells": 120, "mean_from_the_stack_with_no_layer": -0.098}, "r2SCAN": {"vacuum_step_hafnia_less_silica_eV": -1.316, "slab_gap_eV": 1.309, "highest_filled_state_shares": {"O": 0.93, "Si": 0.0, "Hf": 0.03, "Ta": 0.0, "Ce": 0.03}, "lowest_empty_state_shares": {"O": 0.04, "Si": 0.0, "Hf": 0.0, "Ta": 0.0, "Ce": 0.96}, "threshold_shift_V": -0.05, "largest_force_left_eV_per_angstrom": 0.168, "dopants": {"Ce": {"effective_coordination_number": 5.33, "oxygen_bond_angstrom": 2.256, "share_of_its_oxygens_on_Si": 0.37, "share_of_its_oxygens_on_Hf": 0.6}, "Ta": {"effective_coordination_number": 4.74, "oxygen_bond_angstrom": 1.913, "share_of_its_oxygens_on_Si": 0.0, "share_of_its_oxygens_on_Hf": 0.8}}, "Si_O_Si_bridges": 42, "oxygens_on_one_Si": 12, "O_O_bonds": 0}, "structure_from_the_learned_potentials": {"cell_angstrom": [10.5, 10.5, 30.0], "elements": "O O O O O Si Si O Si Si Si Si O O O O O O Si O O O Si O Si Si O Si Si O O O O O O Si O O O O Si O O O O Si Si Si O O O Si Si Si O O O O O O O Si O O O Si O O Si Si O O Hf O O O Hf Hf O O O O Hf O O Hf O O Hf O Hf O O O Hf O O O O O Hf Hf O O O O O O O Hf O O O O O O O Hf Hf Hf Hf O O O O O Hf O O Hf Hf O O Hf Hf O O Hf Hf O Hf Hf O O Ta O O Ce O O Ce Ce O O O O O O O O O O Ce O Ce Ta O Ce O", "tags": "0001110111010010110000111011001110100011000101001010110000100111100011111221121121211121112222111222211222222112111211222111222222121121121112211111111111111111111111111", "positions_angstrom": [[0.65, 7.372, 8.85], [7.923, 1.244, 9.078], [8.606, 9.774, 6.065], [3.133, 3.561, 10.714], [3.377, 9.379, 9.887], [7.386, 7.402, 10.123], [7.054, 9.508, 6.508], [7.293, 6.728, 11.595], [8.052, 2.823, 9.426], [6.182, 3.032, 11.716], [3.577, 5.791, 7.44], [4.869, 9.271, 10.558], [9.646, 9.429, 8.373], [1.666, 3.479, 5.513], [8.879, 8.073, 10.287], [0.365, 2.667, 7.611], [9.122, 4.669, 12.264], [3.688, 6.264, 11.158], [6.63, 6.561, 7.243], [2.725, 1.775, 7.135], [2.504, 6.864, 6.841], [7.392, 6.573, 8.688], [3.66, 7.25, 12.434], [4.415, 8.721, 12.082], [2.218, 10.366, 16.022], [6.426, 0.661, 8.816], [5.589, 0.211, 10.16], [9.048, 3.07, 12.101], [10.016, 9.482, 6.805], [9.395, 3.806, 5.741], [9.264, 2.873, 10.483], [10.154, 2.387, 13.043], [8.727, 0.987, 15.219], [0.58, 0.2, 6.622], [1.55, 3.795, 18.84], [1.262, 1.297, 7.625], [8.175, 3.65, 8.054], [7.003, 2.709, 5.814], [6.636, 3.245, 10.162], [4.912, 2.042, 11.915], [0.353, 3.848, 6.465], [1.536, 0.612, 9.053], [5.041, 6.431, 7.532], [7.528, 2.517, 12.478], [3.737, 4.37, 6.694], [7.824, 7.076, 13.115], [5.783, 1.675, 6.124], [3.136, 2.977, 6.129], [1.216, 9.174, 16.516], [4.432, 2.27, 5.396], [3.29, 9.397, 15.155], [7.929, 3.869, 6.467], [2.708, 5.139, 10.459], [2.077, 10.287, 10.3], [6.676, 9.743, 8.081], [6.801, 7.912, 6.338], [5.627, 1.62, 7.758], [6.175, 0.134, 5.682], [2.557, 0.919, 11.382], [0.434, 5.36, 7.081], [0.163, 8.031, 6.388], [10.26, 8.538, 9.58], [0.79, 9.303, 10.615], [5.667, 4.431, 12.334], [5.968, 8.207, 10.049], [0.928, 6.899, 7.294], [2.892, 5.455, 8.872], [7.207, 5.324, 6.356], [3.296, 2.335, 11.776], [5.711, 5.278, 13.693], [1.268, 5.327, 11.154], [3.701, 3.64, 16.815], [10.251, 2.236, 15.086], [1.652, 0.152, 22.591], [10.397, 8.258, 24.601], [6.847, 6.592, 20.918], [5.233, 5.159, 16.974], [3.4, 1.569, 23.074], [3.447, 9.178, 20.929], [10.397, 1.278, 20.947], [6.901, 0.199, 24.546], [10.157, 2.87, 17.058], [10.398, 6.817, 23.077], [3.256, 0.872, 16.838], [1.447, 1.07, 15.176], [8.687, 5.184, 20.462], [5.148, 7.932, 22.787], [5.387, 3.926, 18.717], [10.374, 2.556, 19.144], [6.945, 4.013, 20.707], [5.149, 9.405, 24.176], [8.66, 5.404, 22.591], [3.399, 0.2, 24.547], [8.646, 7.93, 22.789], [5.2, 5.101, 20.462], [3.376, 1.216, 20.87], [6.9, 1.295, 20.942], [6.895, 8.258, 24.604], [5.148, 2.683, 22.784], [6.9, 5.448, 24.546], [5.149, 4.155, 24.174], [1.663, 5.128, 20.386], [8.469, 6.504, 18.933], [10.402, 5.449, 24.551], [3.399, 5.45, 24.549], [3.4, 8.26, 24.602], [8.66, 0.152, 22.591], [1.651, 5.402, 22.592], [10.401, 0.198, 24.549], [6.898, 7.864, 19.297], [10.376, 3.998, 20.655], [8.649, 2.681, 22.789], [3.479, 6.573, 20.964], [5.191, 4.388, 14.941], [3.453, 4.06, 20.543], [1.648, 7.93, 22.79], [8.648, 3.9, 18.783], [1.639, 10.427, 20.484], [3.397, 6.82, 23.076], [6.896, 6.819, 23.077], [1.649, 9.405, 24.176], [4.353, 6.902, 16.255], [10.423, 9.278, 20.497], [6.683, 9.552, 16.566], [5.154, 0.156, 22.591], [10.401, 3.008, 24.598], [8.649, 9.404, 24.176], [6.897, 3.009, 24.6], [1.652, 2.68, 22.787], [1.651, 4.154, 24.176], [8.69, 10.397, 20.45], [3.401, 3.008, 24.6], [5.049, 8.928, 18.993], [5.152, 10.452, 20.509], [6.898, 1.571, 23.075], [10.461, 6.509, 20.769], [8.645, 1.309, 19.019], [8.652, 4.154, 24.176], [6.946, 2.528, 19.22], [5.614, 0.863, 14.811], [9.124, 4.8, 16.858], [10.4, 1.567, 23.074], [5.15, 5.405, 22.59], [5.261, 1.281, 19.012], [3.468, 7.864, 19.502], [6.904, 9.276, 20.723], [9.65, 4.216, 15.01], [2.088, 7.163, 15.712], [1.448, 1.2, 18.923], [7.052, 8.412, 13.708], [0.331, 5.528, 13.094], [5.373, 8.682, 14.951], [1.672, 5.409, 14.972], [4.76, 6.62, 13.511], [2.019, 9.003, 18.974], [5.103, 6.458, 18.867], [2.267, 7.348, 13.233], [10.374, 6.388, 17.019], [2.84, 2.797, 13.267], [8.516, 9.039, 18.805], [9.42, 7.142, 13.321], [2.09, 6.522, 18.859], [3.336, 2.476, 18.78], [6.851, 2.229, 17.116], [10.416, 7.815, 18.731], [7.048, 0.796, 15.997], [7.168, 5.871, 14.022], [3.826, 2.392, 15.115], [7.164, 5.277, 16.77]]}, "structure_after_r2SCAN": {"cell_angstrom": [10.5, 10.5, 30.0], "elements": "O O O O O Si Si O Si Si Si Si O O O O O O Si O O O Si O Si Si O Si Si O O O O O O Si O O O O Si O O O O Si Si Si O O O Si Si Si O O O O O O O Si O O O Si O O Si Si O O Hf O O O Hf Hf O O O O Hf O O Hf O O Hf O Hf O O O Hf O O O O O Hf Hf O O O O O O O Hf O O O O O O O Hf Hf Hf Hf O O O O O Hf O O Hf Hf O O Hf Hf O O Hf Hf O Hf Hf O O Ta O O Ce O O Ce Ce O O O O O O O O O O Ce O Ce Ta O Ce O", "tags": "0001110111010010110000111011001110100011000101001010110000100111100011111221121121211121112222111222211222222112111211222111222222121121121112211111111111111111111111111", "positions_angstrom": [[0.65, 7.372, 8.85], [7.923, 1.244, 9.078], [8.606, 9.774, 6.065], [3.243, 3.569, 10.785], [3.422, 9.376, 9.814], [7.438, 7.428, 10.08], [7.054, 9.508, 6.508], [7.417, 6.683, 11.52], [8.045, 2.823, 9.412], [6.301, 3.076, 11.755], [3.577, 5.791, 7.44], [4.903, 9.285, 10.52], [9.646, 9.429, 8.373], [1.666, 3.479, 5.513], [8.91, 8.124, 10.287], [0.365, 2.667, 7.611], [9.251, 4.709, 12.356], [3.766, 6.255, 11.16], [6.63, 6.561, 7.243], [2.725, 1.775, 7.135], [2.504, 6.864, 6.841], [7.392, 6.573, 8.688], [3.764, 7.28, 12.411], [4.461, 8.726, 12.018], [2.921, 10.06, 15.822], [6.426, 0.661, 8.816], [5.593, 0.253, 10.179], [9.206, 3.133, 12.037], [10.016, 9.482, 6.805], [9.395, 3.806, 5.741], [9.281, 3.002, 10.409], [10.448, 2.403, 12.743], [9.57, 0.95, 14.827], [0.58, 0.2, 6.622], [2.57, 3.479, 18.578], [1.262, 1.297, 7.625], [8.175, 3.65, 8.054], [7.003, 2.709, 5.814], [6.611, 3.164, 10.164], [4.969, 2.183, 12.183], [0.353, 3.848, 6.465], [1.536, 0.612, 9.053], [5.041, 6.431, 7.532], [7.684, 2.576, 12.465], [3.737, 4.37, 6.694], [8.057, 7.237, 12.92], [5.783, 1.675, 6.124], [3.136, 2.977, 6.129], [1.965, 8.878, 16.421], [4.432, 2.27, 5.396], [3.987, 9.075, 14.974], [7.929, 3.869, 6.467], [2.793, 5.131, 10.458], [2.137, 10.288, 10.269], [6.676, 9.743, 8.081], [6.801, 7.912, 6.338], [5.627, 1.62, 7.758], [6.175, 0.134, 5.682], [2.698, 0.909, 11.336], [0.434, 5.36, 7.081], [0.163, 8.031, 6.388], [10.298, 8.564, 9.577], [0.851, 9.307, 10.608], [5.921, 4.579, 12.221], [6.031, 8.238, 10.051], [0.928, 6.899, 7.294], [2.892, 5.455, 8.872], [7.207, 5.324, 6.356], [3.32, 2.34, 11.848], [5.945, 5.389, 13.594], [1.342, 5.293, 11.12], [4.623, 3.311, 16.667], [11.143, 2.152, 14.653], [2.705, -0.203, 22.331], [11.449, 7.902, 24.341], [7.916, 6.227, 20.664], [6.14, 4.87, 16.82], [4.452, 1.213, 22.814], [4.514, 8.823, 20.662], [11.435, 0.935, 20.678], [7.953, -0.156, 24.286], [11.144, 2.689, 16.693], [11.45, 6.462, 22.818], [4.028, 0.611, 16.518], [2.13, 0.704, 14.954], [9.723, 4.844, 20.217], [6.2, 7.576, 22.527], [6.391, 3.585, 18.491], [11.406, 2.238, 18.824], [7.976, 3.654, 20.467], [6.201, 9.05, 23.916], [9.712, 5.048, 22.332], [4.451, -0.156, 24.287], [9.698, 7.574, 22.53], [6.233, 4.743, 20.238], [4.422, 0.863, 20.602], [7.947, 0.934, 20.673], [7.947, 7.902, 24.344], [6.201, 2.328, 22.524], [7.953, 5.093, 24.286], [6.201, 3.799, 23.915], [2.676, 4.796, 20.125], [9.507, 6.133, 18.627], [11.454, 5.093, 24.291], [4.451, 5.095, 24.289], [4.452, 7.904, 24.342], [9.712, -0.204, 22.332], [2.704, 5.047, 22.332], [11.453, -0.158, 24.289], [7.946, 7.511, 19.077], [11.396, 3.643, 20.38], [9.702, 2.325, 22.529], [4.516, 6.236, 20.694], [5.713, 4.33, 14.774], [4.472, 3.723, 20.298], [2.701, 7.575, 22.531], [9.649, 3.565, 18.542], [2.679, 10.101, 20.228], [4.45, 6.464, 22.816], [7.949, 6.464, 22.818], [2.702, 9.049, 23.917], [5.22, 6.7, 16.242], [11.462, 8.949, 20.219], [7.543, 9.538, 16.208], [6.206, -0.199, 22.331], [11.453, 2.652, 24.339], [9.702, 9.048, 23.916], [7.95, 2.654, 24.34], [2.704, 2.325, 22.527], [2.704, 3.798, 23.916], [9.72, 10.08, 20.188], [4.454, 2.653, 24.341], [6.12, 8.578, 18.714], [6.211, 10.097, 20.246], [7.95, 1.215, 22.816], [11.486, 6.171, 20.504], [9.682, 0.988, 18.748], [9.705, 3.799, 23.916], [7.973, 2.189, 18.968], [6.295, 1.018, 14.627], [10.007, 4.573, 16.712], [11.453, 1.212, 22.815], [6.202, 5.049, 22.33], [6.3, 0.926, 18.74], [4.512, 7.526, 19.231], [7.944, 8.917, 20.498], [10.385, 4.134, 14.791], [2.864, 6.787, 15.546], [2.462, 0.872, 18.673], [7.355, 8.656, 13.355], [0.535, 5.586, 13.074], [6.06, 8.44, 15.021], [2.456, 5.129, 14.708], [4.825, 6.617, 13.527], [3.089, 8.696, 18.71], [6.145, 6.111, 18.65], [2.377, 7.338, 13.222], [11.34, 6.135, 16.718], [2.736, 2.652, 13.343], [9.523, 8.705, 18.562], [9.629, 7.229, 13.18], [3.101, 6.201, 18.6], [4.364, 2.137, 18.587], [7.887, 2.054, 16.863], [11.45, 7.549, 18.479], [7.886, 0.766, 15.59], [7.263, 6.253, 14.015], [4.399, 2.199, 14.907], [8.043, 5.007, 16.519]]}, "run_times": ["melt and quench of 2 cells with the learned potential PET-MAD, 64 runs (169 atoms): 2,068 to 5,326 s each on 4 vCPUs (AMD EPYC, Intel Xeon).", "r²SCAN relaxation, 127 runs (169 atoms): 461 to 5,617 s each on 16 vCPUs (AMD EPYC, Intel Xeon).", "HSE06 single point, 4 runs (169 atoms): 771 to 1,297 s each on 16 vCPUs (AMD EPYC, Intel Xeon)."]}